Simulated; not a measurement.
{"formula": "Er3Al5O12", "space_group": "Ia-3d", "property": "relaxed structure and ground state", "method": {"name": "B3LYP", "program": "our DFT code", "in_general": "The crystal is relaxed with density functional theory in our DFT code, a plane-wave PAW code, using B3LYP, a hybrid functional that was fitted to molecules, with a fifth of exact exchange, with spin. DFT starts from a learned potential's guess (PET-MAD or PET-OMat) where that lies near the starting structure, and from the starting structure too where the guess goes far. A few collinear magnetic orders are tried wherever a moment survives, and the relaxation keeps the starting symmetry unless such an order lowers it. All this is at 0 K, for perfectly ordered crystals, without zero-point energy, spin–orbit coupling, a Hubbard U or long-range dispersion forces. Here r²SCAN relaxes each crystal first and searches its magnetic orders. B3LYP then relaxes it again on a coarser k-mesh, and its energy is corrected to the usual mesh by the change that r²SCAN shows between the two. In HSE06, where we tested it, that leaves an error of about 2 meV per atom in an insulator, and up to 20 in a metal. Where both functionals give a crystal no moments and a gap of over 0.15 eV, and r²SCAN shows that the coarser mesh displaces its structure, that is corrected in the same way.", "caveats": ["Holding 4f in the core can leave false steps in formation energy against La and Lu, which keep it in the valence. We haven't measured them in B3LYP. A frozen 4f shell overstates the lanthanides' contraction. In our r²SCAN tests against measured cells, insulators' volumes were typically 2% too large with Pr or Nd and 1 to 2% too small with Dy to Tm, against 0.5% too large with Y, La or Lu.", "Our PAW files hold the 4f electrons of Er in the core, as those of a trivalent ion, so its 4f moments and levels are left out unless a method treats that shell by name."]}, "notes": ["Er is calculated as trivalent, with its 4f electrons held in the core, so their moment and levels are left out. Its PAW file is pslibrary's, regenerated by Quantum ESPRESSO 7.5's atomic code with an added f projector that was set by agreement with VASP.", "Holding 4f in the core can leave false steps in formation energy against La and Lu, which keep it in the valence. We haven't measured them in B3LYP. A frozen 4f shell overstates the lanthanides' contraction. In our r²SCAN tests against measured cells, insulators' volumes were typically 2% too large with Pr or Nd and 1 to 2% too small with Dy to Tm, against 0.5% too large with Y, La or Lu."], "values": {"volume_Å3_per_atom": 10.85, "density_g_per_cm3": 6.34, "band_gap_eV": 6.78, "least_direct_gap_eV": 6.78, "magnetic_order_without_4f_moments": "none"}, "structure": {"cell": {"a": 12.019}, "sites": [["Er", "24c", 0.125, 0, 0.25], ["Al", "16a", 0, 0, 0], ["Al", "24d", 0.375, 0, 0.25], ["O", "96h", 0.0301, 0.0506, 0.6495]], "relaxed_in": "B3LYP", "starting_structure": "a measured one from the Crystallography Open Database", "before_relaxation": {"space_group": "Ia-3d", "cell": {"a": 11.983}, "sites": [["Er", "24c", 0.125, 0, 0.25], ["Al", "16a", 0, 0, 0], ["Al", "24d", 0.375, 0, 0.25], ["O", "96h", 0.0303, 0.051, 0.649]]}}, "measured": ["Measured at 295 K: a = 11.983 Å (Dobrzycki et al., Inorganic Chemistry, 2004; COD 4312132). The relaxed volume is 0.9% larger. In the measured cell, the relaxed fractional coordinates put every atom within 0.01 Å of its measured place."], "notes_on_the_results": {"notes": ["Relaxed Er₃Al₅O₁₂: space group Ia-3d, 80 atoms in the primitive cell, 10.85 Å³ per atom, 6.34 g/cm³", "Neighbours: Er has 8 O (4 at 2.30 and 4 at 2.44 Å). Al1 has 6 O at 1.93 Å [AlO₆ octahedron, angles 87 to 93°]. Al2 has 4 O at 1.77 Å [AlO₄ tetrahedron, angles 100 to 115°]. O has 2 Al at 1.77 and 1.93 Å (130° apart) and 2 Er at 2.30 and 2.44 Å. The shortest Er–Al distance is 3.00 Å, Al–Al 3.36 Å and Er–Er 3.68 Å.", "Formation energy: −3.660 eV per atom, from hcp Er (space group P6_3/mmc), fcc Al (space group Fm-3m) and O₂ molecules.", "Magnetism: no moments. Er's 4f moment is left out, since its 4f electrons are held in the core.", "r²SCAN had relaxed the crystal to 10.62 Å³ per atom.", "Band gap (B3LYP): 6.78 eV, direct, at Γ. On this structure r²SCAN's gap is 5.28 eV, and direct."]}, "run_times": {"this_calculation": ["The learned potential PET-OMat, first guess at the structure, which DFT may not use (80 atoms): 11 s on 4 vCPUs (Intel Xeon).", "Our DFT code, r²SCAN single point, 3 runs (80 atoms): from 17 s (2×2×2 k-mesh) to 57 s (4×4×4 k-mesh) on 4 vCPUs, summing to 1.9 min.", "Our DFT code, r²SCAN single point (80 atoms, 4×4×4 k-mesh): 11 s on 16 vCPUs (AMD EPYC).", "Our DFT code, r²SCAN relaxation (80 atoms, 3×3×3 k-mesh, 5 steps): 4 s on one H100 GPU.", "Our DFT code, B3LYP relaxation (80 atoms, 2×2×2 k-mesh, 5 steps): 11 min on 32 vCPUs (Intel Xeon).", "Our DFT code, r²SCAN single point with band energies, 3 runs (80 atoms, 3×3×3 k-mesh): from 12 s (bands at 2 k-points) to 40 s (bands at 8 k-points) on 16 vCPUs, summing to 66 s.", "Our DFT code, B3LYP single point (80 atoms, 2×2×2 k-mesh): 2.1 min on 16 vCPUs (AMD EPYC).", "Together these used 7.1 vCPU-hours and 4 s of an H100."]}}